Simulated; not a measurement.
{"formula": "Ir2VIn", "space_group": "P4/mmm", "property": "relaxed structure and formation energy", "method": {"name": "r²SCAN", "program": "our DFT code", "known_error": "On magnetic metals in our tests, it missed measured formation enthalpies by 0.08 eV per atom and volumes by 2% on average. Its competing phases and elements may have used any of our builds. Put on one zero, their energies agreed within 0.13 meV per atom in nine of ten, but about one magnetic run in fifty ended in another state."}, "notes": ["The values with spin–orbit coupling rest on a further run, with no atom moved and the spins started along c. All the others leave it out. In our tests on six compounds, our DFT code and VASP differed by 0.01 eV per atom on average in the coupling's effect on the formation energy.", "The hull is built from a list of measured and predicted phases of these elements, in the same method. Most of those were relaxed by a learned potential and then loosely by DFT, which in a few left the potential's cell as it was.", "In our tests the cohesive energies of 22 transition metals missed by 0.4 eV per atom on average, and a compound carries its elements' errors in proportion.", "The states at the Fermi level are averaged over about 0.1 eV.", "Our list of phases has no other structure of this formula, so none was compared.", "r²SCAN can give a metal moments that are too large, or that the real one lacks, and can choose the wrong order."], "caution": "Some of these results are doubtful; see the notes after them.", "values": {"formation_energy_eV_per_atom": -0.405, "energy_above_hull_meV_per_atom": 71, "cohesive_energy_eV_per_atom": 5.73, "band_gap_eV": 0.0, "states_at_fermi_level_per_eV_per_atom": 0.44, "unenhanced_sommerfeld_coefficient_mJ_per_K2_per_mol_of_atoms": 1.04, "density_g_per_cm3": 14.97, "volume_Å3_per_atom": 15.26, "magnetic_order": "antiferromagnetic", "kind_of_order_is_decided_in_this_method": false, "net_moment_μB_per_formula_unit": 0.0, "formation_energy_with_spin_orbit_eV_per_atom": -0.39, "band_gap_with_spin_orbit_eV": 0.0, "states_at_fermi_level_with_spin_orbit_per_eV_per_atom": 0.43, "dimensions_of_bonding": 3, "is_polar": false, "nearest_neighbours_Å": {"Ir–V": 2.61, "Ir–In": 2.88}, "neighbours": {"Ir": "4 V at 2.61 Å, 4 In at 2.88 Å and 4 Ir at 2.89 Å", "V": "8 Ir at 2.61 Å and 4 V at 2.89 Å [cuboctahedron]", "In": "8 Ir at 2.88 Å and 4 In at 2.89 Å [cuboctahedron]"}, "shortest_distances_of_other_pairs_Å": {"V–In": 3.67}, "lowest_mixture_of_other_formulas": [{"formula": "IrIn3", "space_group": "Pnma", "share_of_atoms": 0.333, "formation_energy_eV_per_atom": -0.269, "structure_is_from": "the Materials Project"}, {"formula": "VIr", "space_group": "Cmmm", "share_of_atoms": 0.333, "formation_energy_eV_per_atom": -0.605, "structure_is_from": "the Materials Project"}, {"formula": "VIr3", "space_group": "P6_3/mmc", "share_of_atoms": 0.333, "formation_energy_eV_per_atom": -0.554, "structure_is_from": "the Materials Project"}], "energy_above_that_mixture_meV_per_atom": 71}, "structure": {"cell": {"a": 2.886, "c": 7.33}, "sites": [["Ir", "2g", 0, 0, 0.2225], ["V", "1c", 0.5, 0.5, 0], ["In", "1d", 0.5, 0.5, 0.5]], "relaxed_in": "r²SCAN", "before_relaxation": {"source": "a guess, made by putting other elements into a known structure and scaling its cell", "space_group": "P4/mmm", "cell": {"a": 2.955, "c": 7.16}, "sites": [["Ir", "2g", 0, 0, 0.268], ["V", "1c", 0.5, 0.5, 0], ["In", "1d", 0.5, 0.5, 0.5]]}}, "notes_on_the_results": {"notes": ["DFT reaches this structure both by itself and after a learned potential has taken the relaxation's first steps. No distortion of lower symmetry was looked for, except any that an order of spins or orbitals brings, so the crystal may be unstable against one.", "The formation energy is relative to fcc Ir, bcc V and tetragonal In.", "The VIr₃ in the mixture lies 19 meV per atom below a measured form, which is in space group Pm-3m (COD 1538096).", "The magnetic order is undecided, since the lowest states are too close to rank with confidence.", "In its magnetic order, a distortion strains the crystal by up to 0.3% and shifts atoms by up to 0.06 Å, which is averaged out in the structure that is given."]}, "run_times": {"relaxation_and_ground_state": ["The learned potential PET-OMat, first guess at the structure, which DFT may not use (4 atoms): 7 s on 4 vCPUs (Intel Xeon).", "Our DFT code, r²SCAN single point, 13 runs: from 5 s (4 atoms, 726 k-points, light settings) to 32 s (16 atoms, 196 k-points, spin-polarised, light settings) on 4 vCPUs (AMD EPYC), summing to 2.8 min.", "Our DFT code, r²SCAN single point, 7 runs (spin-polarised): from 16 s (16 atoms, 256 k-points, light settings) to 63 s (16 atoms, 864 k-points) on 16 vCPUs (AMD EPYC), summing to 3.4 min.", "Our DFT code, r²SCAN relaxation, 3 runs (4 atoms, spin-polarised): from 11 s (256 k-points, 6 steps) to 14 s (588 k-points, 5 steps) on 4 vCPUs (AMD EPYC), summing to 37 s.", "Our DFT code, r²SCAN relaxation, 5 runs (spin-polarised): from 12 s (4 atoms, 3,468 k-points, 4 steps) to 27 s (16 atoms, 180 k-points, 5 steps) on 16 vCPUs (AMD EPYC), summing to 1.8 min.", "Our DFT code, r²SCAN single point, 2 runs (8 atoms, spin-polarised, light settings): 28 s (384 k-points) and 29 s (400 k-points) on 4 vCPUs (AMD EPYC).", "Our DFT code, r²SCAN single point with band energies (16 atoms, 864 k-points, bands at 163 k-points, spin-polarised): 81 s on 16 vCPUs (AMD EPYC).", "Our DFT code, r²SCAN single point with density of states (16 atoms, 96 k-points, 768-point k-mesh for the density of states, spin-polarised): 26 s on 16 vCPUs (AMD EPYC).", "Our DFT code, r²SCAN+SOC single point with density of states (16 atoms, 96 k-points, 768-point k-mesh for the density of states): 87 s on 16 vCPUs (AMD EPYC).", "Together these used 2.6 vCPU-hours."]}}